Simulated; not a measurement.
{"formula": "SrPt3Zn2", "space_group": "P6/mmm", "property": "Bader charges", "method": {"name": "r²SCAN, with Bader's analysis of the density", "program": "our DFT code", "known_error": "In our tests on over 100 crystals, our DFT code's and VASP's mean charges of an element differed by 0.01 e in the median, and by about 0.3 e at most, in perchlorates, where our DFT code's match a calculation with all the electrons."}, "notes": ["A Bader charge is not an oxidation state: in a salt it's usually smaller, and in an alloy it also counts how the atoms share the space.", "Our own script averages the atoms' charges, and gives any maximum of the density on a bond between two like atoms of a non-metal or metalloid to those atoms.", "Electrons between the atoms, as in an electride, count as an atom's unless the density has a maximum there.", "The values leave out spin–orbit coupling."], "structure": {"cell": {"a": 5.62, "c": 3.977}, "sites": [["Sr", "1a", 0, 0, 0], ["Pt", "3g", 0.5, 0, 0.5], ["Zn", "2c", "1/3", "2/3", 0]], "relaxed_in": "r²SCAN", "starting_structure": "a calculated one from the Alexandria database"}, "values": {"mean_charges_e": {"Sr": 1.45, "Pt": -0.79, "Zn": 0.45}, "mean_basin_volumes_Å3": {"Sr": 17.9, "Pt": 22.2, "Zn": 12.2}}, "ground_state": {"method": "r²SCAN", "program": "our DFT code", "energy_above_hull_meV_per_atom": 0, "magnetic_order": "none"}, "run_times": {"this_property": ["Our DFT code, r²SCAN single point with Bader charges (6 atoms, 1,053 k-points): 23 s on 4 vCPUs (AMD EPYC)."]}}